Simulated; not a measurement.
{"formula": "SrCaTiNbO6", "space_group": "F-43m", "property": "Bader charges", "method": {"name": "r²SCAN+U (U = 1.4 eV on Ti), with Bader's analysis of the density", "program": "our DFT code", "known_error": "In our tests on over 100 crystals, our DFT code's and VASP's mean charges of an element differed by 0.01 e in the median, and by about 0.3 e at most, in perchlorates, where our DFT code's match a calculation with all the electrons."}, "notes": ["A Bader charge is not an oxidation state: in a salt it's usually smaller, and in an alloy it also counts how the atoms share the space.", "Our own script averages the atoms' charges, and gives any maximum of the density on a bond between two like atoms of a non-metal or metalloid to those atoms.", "Electrons between the atoms, as in an electride, count as an atom's unless the density has a maximum there.", "The remaining notes are on the crystal's structure and ground state.", "r²SCAN+U can choose the wrong magnetic order, or give one to a crystal that really has none."], "caution": "The crystal's structure or ground state is in some doubt; see the notes after the results.", "structure": {"cell": {"a": 7.904}, "sites": [["Sr", "4a", 0, 0, 0], ["Ca", "4b", 0.5, 0.5, 0.5], ["Ti", "4c", 0.25, 0.25, 0.25], ["Nb", "4d", 0.75, 0.75, 0.75], ["O", "24g", 0.0018, 0.25, 0.25]], "relaxed_in": "r²SCAN+U (U = 1.4 eV on Ti)", "starting_structure": "a calculated one from the Materials Project"}, "values": {"mean_charges_e": {"Sr": 1.63, "Ca": 1.65, "Ti": 2.25, "Nb": 2.66, "O": -1.37}, "mean_basin_volumes_Å3": {"Sr": 15.8, "Ca": 12.9, "Ti": 6.9, "Nb": 9.1, "O": 13.1}}, "ground_state": {"method": "r²SCAN+U", "program": "our DFT code", "energy_above_hull_meV_per_atom": 53, "magnetic_order": "ferromagnetic", "kind_of_order_is_decided_in_this_method": false}, "notes_on_the_results": {"notes": ["The remaining notes are on the crystal's structure and ground state.", "The magnetic order is undecided, since the lowest states are too close to rank with confidence.", "The crystal comes out as a metal with its U, which suits insulators: a U favours moments, and an order of charges or orbitals that would open a gap can be missed."]}, "run_times": {"this_property": ["Our DFT code, r²SCAN+U single point with Bader charges (10 atoms, 9×9×9 k-mesh, spin-polarised): 37 s on 4 vCPUs (AMD EPYC)."]}}